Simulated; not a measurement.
{"formula": "Sc2Se2S", "space_group": "Immm", "property": "electric field gradients and quadrupole couplings", "method": {"name": "r²SCAN", "program": "dft", "known_error": "In our tests on 74 crystals, 83 quadrupole couplings of various elements lay typically 10% from the measured ones, and within 25% four times in five, though small ones can be far off."}, "notes": ["The gradients are for atoms at rest. Vzz is the tensor's principal value of largest size. A coupling is the size of eQVzz/h, for the isotope's tabulated quadrupole moment Q (Stone, IAEA, INDC(NDS)-0833, 2021)."], "structure": {"cell": {"a": 3.731, "b": 5.397, "c": 11.519}, "sites": [["Sc", "4i", 0, 0, 0.1571], ["Se", "4j", 0.5, 0, 0.3235], ["S", "2b", 0, 0.5, 0.5]], "relaxed_in": "r²SCAN", "starting_structure": "a calculated one from the Alexandria database"}, "values": {"sites": {"Sc": {"Vzz_1e21_V_per_m2": 1.58, "asymmetry": 0.09, "Vzz_axis": "along b (towards a neighbouring Se)", "isotope": "45Sc", "quadrupole_coupling_size_MHz": 8.42, "highest_NQR_line_MHz": 1.8}, "Se": {"Vzz_1e21_V_per_m2": 3.28, "asymmetry": 0.39}, "S": {"Vzz_1e21_V_per_m2": -3.97, "asymmetry": 0.44, "isotope": "33S", "quadrupole_coupling_size_MHz": 6.66, "highest_NQR_line_MHz": 3.44}}}, "ground_state": {"method": "r²SCAN", "program": "dft", "energy_above_hull_meV_per_atom": 35, "magnetic_order": "none"}, "notes_on_the_results": {"notes": ["The remaining notes are on the crystal's structure and ground state.", "At its size, the gap in r²SCAN is typically 20 to 40% too narrow, by our tests, and can be under half the real one."]}, "run_times": {"this_property": ["r²SCAN single point with electric field gradients (5 atoms, 320 k-points): 6 s on 4 vCPUs (AMD EPYC)."]}}